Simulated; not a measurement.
{"material": "amorphous SiO₂/largely crystalline HfO₂ with an oxide layer of Pm, at 3.6×10¹⁴ cations/cm²", "family": "thinner and thicker dipole layers between amorphous silica and largely crystalline hafnia", "design": {"dopant": "Pm", "codopant": null, "share": 50, "cations": 4}, "added_cations_1e14_per_cm2": {"Pm": 3.63}, "method": "Learned potentials made this structure. NEP89 quenched the two films, and PET-MAD relaxed them, and then, with every mass set to 25 u, melted the middle of the stack at 5000 K, held it at 3200 K for 4.5 ps, cooled it to 1400 K in 9 ps and then to 100 K, and relaxed it. r²SCAN in our DFT code at 500 eV (PAW, Γ point, dipole correction) then relaxed it for up to 12 steps, towards 0.12 eV/Å. Atoms tagged 0 stayed where the potentials put them, and those tagged 2 moved as one body. The undoped stacks' and crystalline oxides' values were calculated beforehand in our DFT code, with the same PAW files. A threshold shift is the vacuum step of a blank, which is the same stack with a layer of HfO₂, less this stack's. The learned potential is poor for open 4f shells, so it melted La in place of Pm, and only the DFT relaxation tells the two apart. There Pm is trivalent, with its 4f electrons held in the core, so their levels are left out of the gap. The blank's layer has as many cations as this one. What HSE06 adds to the blank is taken from a blank with eight. No cell was tested for whether bonds still join the silica to the hafnia.", "check_against_measurements": "At this dose the method failed its check. With La, Al and Y, mean shifts from the blank were 0.165 V off, where predicting no shift gives 0.166, though the three came out in the measured order. From the stack with no layer, which wasn't the check's zero, they were 0.05 V off. The measured values were interpolated or scaled from other doses, and the other elements and quantities are unchecked at this one. No measured shift was compared for Pm.", "limits": "There is no silicon channel, gate metal or fixed charge, and the layer was put at the interface by hand. The potentials have no explicit long-range electrostatics. PET-MAD's energies favour large dipoles more than r²SCAN's do, so it probably exaggerates differences between layers. The slab's free faces can set its gap. The melt's height is fixed by an assumed volume for each oxide, which the added thickness mostly repeats.", "note": "This is one small glass. Its step scatters from glass to glass by 0.6 to 1.2 V, depending on the layer, so only the mean of many is a prediction. A state's shares are as our DFT code divides it among the atoms, and another division would give other shares.", "caution": "Some of these results are doubtful; see the notes after them.", "zero_of_the_shifts": "The blank only adds HfO₂ to HfO₂, which should shift nothing, yet its vacuum step lies 0.21 ± 0.05 V from that of the stack with no layer, for an unknown cause. So the zero of these shifts is unsure by about that much, and those from the blank were mostly more negative than the measured ones.", "threshold_shift_of_all_cells_V": {"mean": -0.421, "standard_error": 0.082, "cells": 128, "mean_from_the_stack_with_no_layer": -0.207}, "r2SCAN": {"vacuum_step_hafnia_less_silica_eV": -1.083, "slab_gap_eV": 4.327, "highest_filled_state_shares": {"O": 0.95, "Si": 0.02, "Hf": 0.02, "Pm": 0.01}, "lowest_empty_state_shares": {"O": 0.39, "Si": 0.0, "Hf": 0.61, "Pm": 0.0}, "threshold_shift_V": 0.276, "largest_force_left_eV_per_angstrom": 0.167, "dopants": {"Pm": {"effective_coordination_number": 5.67, "oxygen_bond_angstrom": 2.377, "share_of_its_oxygens_on_Si": 0.39, "share_of_its_oxygens_on_Hf": 0.72}}, "Si_O_Si_bridges": 43, "oxygens_on_one_Si": 10, "O_O_bonds": 0}, "HSE06_on_that_structure": {"vacuum_step_hafnia_less_silica_eV": -1.2, "slab_gap_eV": 5.366}, "structure_from_the_learned_potentials": {"cell_angstrom": [10.5, 10.5, 28.0], "elements": "O Si Si O O Si Si O O Si O O Si O O O O O Si O O O O O O O O O Si O O Si O O O Si Si O O O Si O O O Si O O Si O O Si Si Si O Si O O O O Si O O Si Si Si O Si Si O O O O Hf Hf O Hf Hf O O O Hf Hf O O O O O O O O O O Hf O O O Hf Hf Hf O O O O O O Hf O Hf O O O O O O O O O Hf Hf Hf O O O Hf O O O Hf O O Hf Hf Hf O O Hf O O Hf O O Hf O Hf O O Pm Pm Pm O O O O Pm", "tags": "1000101111101001001100001010101011101111000010000101110001101010001001101211121122121222121222211212211122211212112222212111111212112122221111221111111111", "positions_angstrom": [[0.083, 0.167, 10.081], [2.773, 7.508, 6.265], [5.548, 6.995, 7.069], [3.584, 1.217, 8.01], [2.471, 1.394, 10.346], [3.217, 6.475, 8.776], [10.13, 5.21, 10.822], [2.889, 6.129, 15.227], [4.316, 10.023, 9.979], [2.388, 0.041, 13.728], [8.384, 2.417, 9.506], [2.497, 7.604, 7.865], [3.971, 6.312, 14.073], [8.548, 8.969, 6.107], [0.393, 4.509, 6.844], [8.7, 9.095, 11.439], [6.854, 7.806, 7.581], [10.115, 5.268, 9.207], [3.874, 0.995, 9.589], [3.794, 10.372, 12.966], [9.142, 8.653, 8.678], [6.147, 5.694, 6.308], [2.276, 0.732, 5.878], [8.913, 0.657, 7.644], [1.189, 5.025, 11.276], [10.33, 0.14, 5.5], [2.661, 1.007, 15.031], [8.212, 4.478, 7.551], [1.076, 1.065, 11.042], [4.796, 1.503, 5.728], [8.998, 4.133, 11.453], [2.027, 4.667, 6.798], [2.96, 6.81, 10.317], [0.157, 2.404, 11.082], [4.964, 2.157, 10.049], [0.05, 9.358, 9.098], [5.198, 3.757, 9.83], [3.191, 6.099, 12.633], [6.471, 10.058, 12.289], [0.089, 8.354, 12.891], [6.69, 4.342, 7.008], [7.545, 0.778, 5.384], [4.416, 7.71, 6.113], [2.776, 3.269, 6.388], [7.738, 10.374, 11.378], [5.593, 3.934, 8.15], [2.401, 5.958, 5.83], [9.656, 5.201, 7.659], [9.346, 6.672, 7.048], [8.338, 1.351, 11.877], [8.824, 0.057, 6.112], [2.763, 5.446, 11.233], [9.95, 8.087, 11.489], [0.507, 8.251, 10.238], [1.202, 10.078, 6.205], [2.55, 5.073, 8.286], [4.798, 6.534, 8.43], [9.445, 6.538, 11.44], [3.769, 4.404, 10.49], [6.364, 1.635, 6.141], [6.298, 4.338, 10.841], [6.475, 1.238, 7.723], [9.049, 2.529, 10.994], [3.366, 1.736, 6.495], [7.773, 1.135, 8.707], [0.888, 9.844, 7.796], [0.237, 8.815, 14.446], [8.456, 7.984, 7.373], [6.737, 3.186, 5.896], [4.689, 7.752, 14.158], [7.368, 0.05, 9.813], [1.851, 8.677, 5.612], [4.75, 3.382, 18.465], [4.637, 2.045, 22.19], [6.146, 7.723, 17.451], [7.968, 3.197, 18.474], [1.323, 8.333, 18.497], [2.886, 0.897, 22.614], [5.098, 5.129, 13.973], [6.424, 9.806, 18.985], [2.884, 9.963, 21.087], [6.389, 9.961, 21.085], [9.881, 3.958, 18.838], [4.636, 3.298, 20.608], [4.566, 10.221, 17.052], [6.389, 8.588, 22.555], [9.887, 8.588, 22.566], [8.147, 8.55, 20.604], [0.743, 1.443, 17.538], [2.884, 6.15, 22.616], [2.832, 9.796, 18.956], [4.637, 0.574, 20.799], [9.884, 4.708, 21.091], [8.136, 5.826, 20.796], [6.387, 0.896, 22.613], [8.456, 1.463, 17.395], [7.938, 8.268, 18.45], [4.636, 7.296, 22.187], [2.772, 5.666, 17.132], [1.128, 8.55, 20.604], [8.139, 3.3, 20.607], [6.421, 4.484, 19.041], [7.586, 5.766, 14.565], [3.158, 2.112, 18.107], [1.135, 0.577, 20.798], [2.883, 4.709, 21.094], [4.635, 5.823, 20.801], [1.245, 3.167, 18.424], [6.207, 1.994, 18.522], [6.388, 3.338, 22.561], [6.496, 10.385, 15.079], [8.138, 0.577, 20.795], [1.85, 9.139, 14.353], [6.42, 7.024, 12.253], [1.135, 3.299, 20.611], [2.882, 8.589, 22.555], [6.386, 6.148, 22.614], [8.138, 2.044, 22.189], [6.386, 4.71, 21.09], [6.895, 5.19, 12.629], [4.637, 8.548, 20.604], [4.659, 4.635, 16.854], [0.986, 6.624, 17.635], [6.541, 0.58, 17.001], [10.005, 10.2, 14.942], [9.897, 9.398, 18.785], [1.363, 4.213, 16.78], [8.138, 7.296, 22.186], [1.255, 9.521, 16.912], [9.882, 3.336, 22.565], [9.857, 0.022, 16.917], [2.663, 0.522, 17.003], [1.133, 7.297, 22.188], [2.898, 4.511, 18.966], [9.883, 6.144, 22.616], [9.886, 9.958, 21.089], [9.886, 0.893, 22.616], [1.134, 5.824, 20.8], [4.711, 8.726, 18.419], [8.765, 6.649, 17.995], [5.778, 2.262, 15.96], [6.307, 4.181, 15.483], [2.886, 3.339, 22.566], [1.135, 2.043, 22.193], [1.314, 0.56, 12.566], [8.066, 9.462, 16.843], [6.926, 8.119, 14.853], [9.761, 5.61, 16.313], [4.662, 8.556, 11.7], [3.268, 7.35, 18.203], [7.867, 4.129, 16.728], [6.817, 3.35, 13.694], [10.044, 7.644, 15.285], [5.584, 1.334, 13.683]]}, "structure_after_r2SCAN": {"cell_angstrom": [10.5, 10.5, 28.0], "elements": "O Si Si O O Si Si O O Si O O Si O O O O O Si O O O O O O O O O Si O O Si O O O Si Si O O O Si O O O Si O O Si O O Si Si Si O Si O O O O Si O O Si Si Si O Si Si O O O O Hf Hf O Hf Hf O O O Hf Hf O O O O O O O O O O Hf O O O Hf Hf Hf O O O O O O Hf O Hf O O O O O O O O O Hf Hf Hf O O O Hf O O O Hf O O Hf Hf Hf O O Hf O O Hf O O Hf O Hf O O Pm Pm Pm O O O O Pm", "tags": "1000101111101001001100001010101011101111000010000101110001101010001001101211121122121222121222211212211122211212112222212111111212112122221111221111111111", "positions_angstrom": [[0.115, 0.135, 10.096], [2.773, 7.508, 6.265], [5.548, 6.995, 7.069], [3.584, 1.217, 8.01], [2.572, 1.261, 10.341], [3.217, 6.475, 8.776], [10.175, 5.18, 10.811], [3.006, 6.016, 15.127], [4.439, 9.908, 9.802], [2.543, -0.115, 13.505], [8.414, 2.412, 9.499], [2.497, 7.604, 7.865], [4.053, 6.241, 13.956], [8.548, 8.969, 6.107], [0.393, 4.509, 6.844], [8.88, 9.08, 11.555], [6.854, 7.806, 7.581], [10.115, 5.268, 9.207], [3.965, 0.897, 9.549], [3.857, 10.22, 12.603], [9.142, 8.653, 8.678], [6.147, 5.694, 6.308], [2.276, 0.732, 5.878], [8.913, 0.657, 7.644], [1.23, 4.978, 11.244], [10.33, 0.14, 5.5], [3.065, 0.805, 14.776], [8.212, 4.478, 7.551], [1.154, 1.021, 11.01], [4.796, 1.503, 5.728], [9.059, 4.077, 11.449], [2.027, 4.667, 6.798], [3.073, 6.696, 10.369], [0.269, 2.391, 11.002], [5.073, 2.043, 10.009], [0.05, 9.358, 9.098], [5.225, 3.656, 9.79], [3.428, 5.529, 12.621], [6.54, 10.055, 12.186], [0.571, 8.156, 12.648], [6.69, 4.342, 7.008], [7.545, 0.778, 5.384], [4.416, 7.71, 6.113], [2.776, 3.269, 6.388], [7.887, 10.352, 11.393], [5.593, 3.934, 8.15], [2.401, 5.958, 5.83], [9.656, 5.201, 7.659], [9.346, 6.672, 7.048], [8.507, 1.313, 11.874], [8.824, 0.057, 6.112], [2.835, 5.256, 11.172], [10.092, 8.02, 11.426], [0.559, 8.181, 10.107], [1.202, 10.078, 6.205], [2.55, 5.073, 8.286], [4.798, 6.534, 8.43], [9.492, 6.506, 11.417], [3.748, 4.205, 10.347], [6.364, 1.635, 6.141], [6.303, 4.316, 10.772], [6.475, 1.238, 7.723], [9.154, 2.484, 10.951], [3.366, 1.736, 6.495], [7.773, 1.135, 8.707], [0.888, 9.844, 7.796], [0.523, 8.405, 14.263], [8.456, 7.984, 7.373], [6.737, 3.186, 5.896], [4.546, 7.76, 13.744], [7.512, 0.012, 9.821], [1.851, 8.677, 5.612], [4.871, 2.669, 18.025], [4.73, 1.35, 21.825], [6.163, 7.112, 16.998], [8.089, 2.61, 18.111], [1.394, 7.682, 18.179], [2.979, 0.202, 22.249], [5.474, 5.459, 14.225], [6.49, 9.112, 18.623], [2.977, 9.267, 20.721], [6.483, 9.266, 20.72], [9.986, 3.339, 18.515], [4.73, 2.603, 20.243], [4.636, 9.602, 16.74], [6.482, 7.893, 22.19], [9.98, 7.892, 22.201], [8.241, 7.855, 20.238], [0.84, 0.855, 17.119], [2.978, 5.454, 22.25], [2.922, 9.156, 18.599], [4.73, -0.122, 20.434], [9.978, 4.012, 20.726], [8.23, 5.131, 20.43], [6.481, 0.201, 22.248], [8.543, 0.85, 17.12], [8.021, 7.622, 18.095], [4.73, 6.6, 21.822], [2.83, 5.078, 16.849], [1.222, 7.854, 20.238], [8.232, 2.605, 20.241], [6.503, 3.846, 18.62], [7.941, 5.331, 14.362], [3.226, 1.441, 17.775], [1.229, -0.118, 20.432], [2.977, 4.014, 20.728], [4.729, 5.128, 20.435], [1.336, 2.565, 18.036], [6.354, 1.319, 18.374], [6.482, 2.642, 22.196], [6.52, 9.976, 14.888], [8.232, -0.119, 20.43], [2.07, 9.048, 14.303], [6.652, 6.925, 12.291], [1.229, 2.603, 20.246], [2.976, 7.894, 22.19], [6.48, 5.453, 22.248], [8.232, 1.348, 21.823], [6.48, 4.015, 20.725], [7.022, 5.043, 12.562], [4.731, 7.853, 20.238], [4.683, 4.136, 16.557], [1.013, 5.968, 17.388], [6.641, -0.025, 16.835], [10.07, 9.665, 14.703], [9.942, 8.734, 18.465], [1.422, 3.644, 16.386], [8.232, 6.6, 21.821], [1.297, 8.909, 16.638], [9.976, 2.64, 22.199], [9.922, -0.578, 16.659], [2.744, -0.112, 16.644], [1.226, 6.601, 21.822], [2.984, 3.832, 18.597], [9.977, 5.449, 22.25], [9.98, 9.262, 20.723], [9.98, 0.197, 22.251], [1.228, 5.129, 20.434], [4.749, 8.073, 18.072], [8.774, 6.018, 17.55], [5.826, 1.907, 16.0], [6.404, 3.894, 15.379], [2.98, 2.643, 22.201], [1.229, 1.348, 21.828], [1.362, 0.511, 12.542], [8.129, 8.844, 16.509], [6.782, 7.651, 14.662], [9.904, 5.096, 15.928], [4.951, 8.524, 11.509], [3.307, 6.69, 18.006], [8.116, 3.528, 16.337], [6.41, 3.158, 13.522], [10.494, 7.064, 14.932], [5.464, 1.016, 13.756]]}, "notes_on_the_results": {"known_limit": "Where our DFT code holds a lanthanide's 4f shell in the core, it uses pslibrary's PAW files with an added f projector. That projector was set by agreement with VASP, so a repeat in VASP isn't wholly independent. "}, "run_times": ["melt and quench of 2 cells with the learned potential PET-MAD, 64 runs (154 atoms): 2,827 to 5,290 s each on 4 vCPUs (AMD EPYC).", "r²SCAN relaxation in our DFT code, 128 runs (154 atoms): 116 to 854 s each on 16 vCPUs (AMD EPYC, Intel Xeon).", "HSE06 single point in our DFT code, 4 runs (154 atoms): 492 to 603 s each on 16 vCPUs (AMD EPYC)."]}